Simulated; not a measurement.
{"formula": "KC2O4N5·2H2O", "space_group": "P1", "property": "refractive index and optical absorption", "method": {"name": "r²SCAN+rVV10 by independent particles, moved to HSE06's gap, without excitons, local fields, phonons or spin–orbit coupling", "program": "dft", "known_error": "In our tests on 54 crystals with direct gaps over 1.2 eV, it missed the refractive index measured below the gap by 3% on average, while Abbe numbers were about a quarter too high, and absorption near the edge was often only half the measured."}, "notes": ["Local fields would lower the index and the absorption most for light polarised perpendicular to its layers. In our tests on four layered semiconductors, that index less the one within the layers was 0.2 to 0.6 too high, so a large birefringence may be half the real one, and a small one many times too small or of the wrong sign.", "The onsets share the error of HSE06's gap. In our tests on 150 semiconductors to which it gave 1 to 4 eV, HSE06 missed the measured gap by 0.3 eV on average, and was up to about 1 eV too narrow in ionic ones.", "Coordinates of k are in the reciprocal axes of the conventional cell.", "The remaining notes are on the crystal's structure and ground state.", "The gap in r²SCAN+rVV10 is typically 20 to 30% too narrow, by our tests."], "values": {"refractive_index_at_long_wavelengths": 1.73, "electronic_permittivity": 2.99, "refractive_index_at_589_nm": 1.79, "refractive_index_at_589_nm_by_polarisation": {"at 51° from a": 1.43, "at 29° from c": 1.9, "at 29° from b": 1.99}, "birefringence_at_long_wavelengths": 0.466, "birefringence_at_589_nm": 0.561, "abbe_number": 14, "onset_of_direct_absorption_at_1_per_μm_eV": 3.86, "onset_above_band_gap_eV": 0.04, "onset_of_direct_absorption_at_10_per_μm_eV": 3.86, "direct_absorption_at_589_nm_per_μm": 0, "efficiency_of_an_ideal_solar_cell_0.5_μm_thick_by_direct_absorption_percent": 0.1}, "structure": {"cell": {"a": 4.475, "b": 6.217, "c": 7.6, "alpha": 94.8, "beta": 91.28, "gamma": 109.81}, "sites": [["K", "1a", 0.0115, 0.001, -0.0052], ["C", "1a", 0.2289, 0.4633, 0.5825], ["C", "1a", 0.3474, 0.2075, 0.4546], ["O", "1a", 0.0223, 0.7379, 0.6755], ["O", "1a", 0.3469, 0.6608, 0.8569], ["O", "1a", 0.4399, 0.9403, 0.2613], ["O", "1a", 0.6482, 0.2554, 0.9384], ["O", "1a", 0.6278, 0.981, 0.5328], ["O", "1a", 0.7825, 0.6288, 0.1847], ["N", "1a", 0.1016, 0.4383, 0.4171], ["N", "1a", 0.1804, 0.2698, 0.3326], ["N", "1a", 0.1977, 0.6321, 0.7145], ["N", "1a", 0.3865, 0.323, 0.6139], ["N", "1a", 0.4805, 0.0309, 0.4144], ["H", "1a", 0.5791, 0.2913, 0.8253], ["H", "1a", 0.6236, 0.6829, 0.2381], ["H", "1a", 0.6792, 0.3919, 0.021], ["H", "1a", 0.8896, 0.5809, 0.2802]], "relaxed_in": "r²SCAN+rVV10", "starting_structure": "a calculated one from the Materials Cloud three-dimensional crystals database, as copied in the data set Massive Atomic Diversity"}, "ground_state": {"method": "r²SCAN+rVV10", "program": "dft", "energy_above_hull_meV_per_atom": 482, "magnetic_order": "none"}, "notes_on_the_results": {"notes": ["Every transition is moved up by 0.89 eV, which makes the least direct gap 3.86 eV, as in HSE06. The band gap in HSE06 is 3.82 eV, and without phonons nothing is absorbed between the two.", "The transition across r²SCAN+rVV10's least direct gap, at the zone-boundary point k = (0.5, 0, 0), is allowed: its Kane energy 2|p|²/m is 1.23 eV, as a mean over polarisations.", "The polarisations' onsets lie close together: their spread, from where one reaches 1 per μm to where all do, is 0.03 eV.", "Up to 11 eV, the mean ε₂, smoothed by 0.1 eV, has 6 peaks, of which the lowest in energy and the most prominent are 3.8 at 4.0 eV, 3.3 at 5.6 eV, 2.1 at 6.1 eV and 2.2 at 9.6 eV."]}, "run_times": {"this_property": ["HSE06 single point with band energies (18 atoms, 60 k-points, bands at 10 k-points): 23 s on 16 vCPUs (AMD EPYC).", "r²SCAN+rVV10 single point with independent-particle optics (18 atoms, 96 k-points, 48-point k-mesh for the optics, 88 bands, k·p interpolation between the k-points): 17 s on 16 vCPUs (Intel Xeon).", "r²SCAN+rVV10 single point with independent-particle optics (18 atoms, 96 k-points, 1 k-point for the optics, 27 empty bands): 21 s on 16 vCPUs (AMD EPYC).", "Together these used 16 vCPU-minutes."]}}